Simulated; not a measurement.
{"series": "Crystals of M(C13H15)2 (C13H15 is CC(C)(C)[c-]1ccc2ccccc21)", "what_changes": "the metal M, or the crystal's form", "about": "These values are gathered from the members' own records, and the series may have further members that aren't given here. A pair of members is compared in the methods that have both. The methods disagree on it if two put it in opposite orders, each by more than any stated margin, and it's otherwise too close to tell if one is within that margin. Signs are counted likewise. A percentage is null where the mean size is within the margin. Agreement between methods doesn't show that they're right.", "quantities": [{"quantity": "the static energy of sublimation, in kJ/mol", "methods_and_checks": ["Plane-wave PAW DFT in VASP 6.6.1, at 520 eV, without spin–orbit coupling. rev-vdW-DF2 relaxed the crystal, with its cell and in its starting symmetry unless a mode at Γ proved clearly unstable, and the free molecule. r²SCAN-D4, r²SCAN+rVV10 and, in all but the dearest crystals, PBE0-D4 are single points on those structures. The compound is taken to stay this crystal and to evaporate whole: melting, other crystal forms, the loss of a ligand and decomposition weren't calculated, so a value doesn't show that it can be sublimed. In a check against measurements, rev-vdW-DF2 met our marks for enthalpies and temperatures, but missed our mark for changes between like compounds. They're mostly halides, carbonyls, cyclopentadienyls and β-diketonates, with no amide or alkoxide. Some vibrations, single points and gases' shapes were redone after its first scores. On 69 measured crystals the enthalpy's mean error was 13% in rev-vdW-DF2, 13% in r²SCAN-D4, 19% in r²SCAN+rVV10 and 11% in PBE0-D4, with biases of +8%, +3%, +17% and +3%. Part of that is the measurements', as two of one compound differ by 13% on average, in the 39 that have several. In rev-vdW-DF2 the change between 92 like pairs was off by 14 kJ/mol (81% of its mean size), with the right sign in 40 of the 53 changes of 10 kJ/mol or more. On 29, the kelvins at which a measured pressure is reached were off by 8%, 12%, 8% and 12%, in that order of methods, and the pressures by a mean 1.0, 1.6, 1.0 and 1.7 powers of ten. For the 16 metal-organics, hypothetical packings included, log10 of the calculated pressure over the measured one averaged +1.2, +1.9, +0.1 and +2.4, and 9 M(acac)3's entropies of sublimation were 12 to 20% too high, which r²SCAN+rVV10's high enthalpies offset. Hypothetical packings were off by 24% in 25 enthalpies and 15% in 6 temperatures, in rev-vdW-DF2. The worst temperature, ZrBr4's, was off by -44%."], "members": [{"member": "Cr(C13H15)2 in P2_1/c, COD 4115012", "rev-vdW-DF2": 143.4, "r²SCAN-D4": 130.7, "r²SCAN+rVV10": 149.4, "PBE0-D4": 125.9}, {"member": "Ni(C13H15)2 in P-1, COD 2231552", "note": "The crystal's energy on its relaxation's coarser mesh and grids differs by 4% of the static energy, so the crystal's structure and any entropy are less sure.", "rev-vdW-DF2": 140.4, "r²SCAN-D4": 128.0, "r²SCAN+rVV10": 146.2, "PBE0-D4": 123.4}, {"member": "Co(C13H15)2 in P2_1/c, COD 8102178", "rev-vdW-DF2": 140.0, "r²SCAN-D4": 126.3, "r²SCAN+rVV10": 146.7, "PBE0-D4": 120.5}], "agreement": {"margin": 2.0, "all methods": {"on_each_member's_sign": {"agree": 3, "disagree": 0}, "on_each_pair's_order": {"agree": 2, "disagree": 0, "too_close_to_tell": 1}}, "r²SCAN-D4 against rev-vdW-DF2": {"on_each_member's_sign": {"agree": 3, "disagree": 0}, "on_each_pair's_order": {"agree": 2, "disagree": 0, "too_close_to_tell": 1}, "mean_difference": -12.9, "mean_absolute_difference_as_percent_of_the_mean_size": 9.2, "mean_absolute_difference_in_changes_between_members_as_percent_of_their_mean_size": 38.2}, "r²SCAN+rVV10 against rev-vdW-DF2": {"on_each_member's_sign": {"agree": 3, "disagree": 0}, "on_each_pair's_order": {"agree": 2, "disagree": 0, "too_close_to_tell": 1}, "mean_difference": 6.17, "mean_absolute_difference_as_percent_of_the_mean_size": 4.4, "mean_absolute_difference_in_changes_between_members_as_percent_of_their_mean_size": 26.5}, "PBE0-D4 against rev-vdW-DF2": {"on_each_member's_sign": {"agree": 3, "disagree": 0}, "on_each_pair's_order": {"agree": 2, "disagree": 0, "too_close_to_tell": 1}, "mean_difference": -18.0, "mean_absolute_difference_as_percent_of_the_mean_size": 12.7, "mean_absolute_difference_in_changes_between_members_as_percent_of_their_mean_size": 73.5}}}]}